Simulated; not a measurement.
{"formula": "HgCd2Te2Se", "space_group": "Cmc2_1", "property": "point defect", "of": {"defect": "La on Hg's site"}, "method": {"name": "r²SCAN+rVV10 supercell at one k-point, searched from several starting structures in PBEsol, corrected for its size, and set against HSE06's band edges", "program": "VASP 6.6.1, with our DFT code for the band edges and the permittivity, and pydefect 0.10.1 for the correction"}, "notes": ["Charges from +1 to −1 were calculated, in a supercell of 48 atoms whose images lie 10.8 Å apart. There, at one mean-value k-point, away from Γ, VASP relaxed ten defect structures with PBEsol, and then, with r²SCAN+rVV10, the best at each charge that the defect held. A relaxation stops, often at its first step in the second functional, once it is predicted to gain under 4 meV more in the first or 8 meV in the second, and that gain is counted. One that runs out of steps may have up to 50 meV left. The size correction (after Kumagai and Oba) uses a static permittivity of 12.6 to 13.7 by axis.", "Only the nearest neighbours are listed, so longer bonds may be left out.", "The remaining notes are on the crystal's structure and ground state.", "Without spin–orbit coupling, a narrow gap in r²SCAN+rVV10 of a compound of Sb, Te, Hg or Tl can be too wide as well as too narrow.", "With spin–orbit coupling a gap in r²SCAN+rVV10 is usually too narrow, so it needn't be nearer the real one than the gap without."], "caution": "Some of these results are doubtful; see the notes after them.", "structure": {"cell": {"a": 13.528, "b": 7.801, "c": 7.404}, "sites": [["Hg", "4a", 0, 0.1631, 0], ["Cd", "8b", 0.158, 0.3232, 0.4751], ["Te", "8b", 0.1656, 0.3336, 0.8561], ["Se", "4a", 0, 0.1575, 0.361]], "relaxed_in": "r²SCAN+rVV10", "starting_structure": "a calculated one from the Alexandria database"}, "values": {"stable_charges": null, "transition_levels": null, "formation_energy_with_fermi_level_at_valence_band_top_eV": null, "formation_energy_with_fermi_level_in_mid_gap_eV": null}, "ground_state": {"method": "r²SCAN+rVV10", "program": "our DFT code", "energy_above_hull_meV_per_atom": 35, "magnetic_order": "none"}, "notes_on_the_results": {"notes": ["The band edges are HSE06's, by our DFT code, 1.0 eV apart. Aligned by the mean electrostatic potential, HSE06's valence-band top lies 0.22 eV below r²SCAN+rVV10's, and its conduction-band bottom 0.22 eV above r²SCAN+rVV10's, whose gap is 0.57 eV with the supercell's settings. These values leave out spin–orbit coupling, which narrows the ground state's gap by 0.19 eV. Unless it is said below, a deep level stays put while those edges move, so its depth changes by that edge's shift.", "The defect's levels aren't settled, since at a charge of −1 the whole cell rearranged. Started from the same rearrangement, the perfect supercell gains nothing that matters in PBEsol, so the rearrangement is the defect's own, and reaches too far for this cell.", "The study goes on without counting those runs of the defect, so none of the numbers below is settled. That leaves no calculated state at a charge of −1, though one there may be stable. It may lie far lower, so any formation energy below may be far too high, and any charge beyond those that were calculated is a guess. As the Fermi level rises through the gap, the defect's charge goes from +1 to 0. (+1/0) is shallow: no deeper state of its electron was found, and a hydrogen-like model with a calculated band mass of 0.082 free-electron masses binds it by under 0.01 eV.", "At a charge of +1, it has 2 Se at 2.85 Å and 2 Te at 3.09 Å, where Hg had 2 Se at 2.67 to 2.70 Å and 2 Te at 2.81 Å, and lies 0.3 Å off the site.", "Formation energy, not settled: 1.24 eV with the Fermi level in mid-gap (0.73 eV at the valence-band top and 1.74 eV at the conduction-band bottom), under the conditions of growth that favour the defect most, with chemical potentials, counted from the elements at 0 K, of −4.78 eV for La and 0.00 eV for Hg, in equilibrium with elemental Hg, solid CdSe from the Materials Project, solid CdTe from the Materials Project, solid HgTe from the Materials Project and solid La₂Se₃ (structure by analogy). These energies put the crystal 35 meV per atom above its competing phases of other formulas, so it is taken as level with them, which narrows the chemical potentials' range or fixes them.", "At a charge of −1 at least one starting structure didn't settle, or rearranged the whole cell, and is left out. Where La has a partly filled d or f shell, its levels are less sure, since r²SCAN misplaces such a shell.", "These further numbers aren't settled. A state at a charge of −1 isn't counted, since the whole cell rearranged. If it is counted, then by r²SCAN+rVV10's own states, at +1 and −1, the uncounted state at a charge of −1 misses being stable by 0.46 eV."], "on_the_method": {"known_error": "Twenty donors' levels were 0.15 eV from measured ones on average, but the seven deeper than 0.1 eV were 0.4 off and the worst 1.4; formation energies were 0.5 eV off for Schottky and Frenkel pairs, nearly all in halides, and a like calculation of neutral oxygen vacancies was 0.8 eV off."}}, "run_times": {"this_property": ["Our DFT code, r²SCAN single point, 2 runs (12 atoms): 14 s (3×3×3 k-mesh) and 35 s (5×5×5 k-mesh) on 4 vCPUs (AMD EPYC).", "Our DFT code, r²SCAN single point with band energies (12 atoms, 72 k-points, bands at 76 k-points): 23 s on 16 vCPUs (AMD EPYC).", "Our DFT code, r²SCAN single point with band energies (12 atoms, 72 k-points, bands at 4 k-points): 23 s on 4 vCPUs (AMD EPYC).", "Our DFT code, HSE06 single point (12 atoms, 36 k-points): 2.3 min on 16 vCPUs (AMD EPYC).", "Our DFT code, r²SCAN single point with band energies (12 atoms, 60 k-points, bands at 4 k-points): 24 s on 4 vCPUs (AMD EPYC).", "Our DFT code, r²SCAN DFPT Γ-point phonons, permittivity and Born charges with their ground state (12 atoms, 5×5×5 k-mesh, further k-points of its own for the field's response): 3.7 min on 16 vCPUs (AMD EPYC).", "pydefect, finite-size charge corrections, 11 runs: 2 to 3 s each on 4 vCPUs (AMD EPYC), summing to 23 s.", "Its runs, timed or not, include those on the perfect crystal, and any on an element, but not those behind its hull of competing phases."]}}